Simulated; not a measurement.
{"formula": "Pd3As2", "space_group": "Ibam", "property": "optical response and colour of a metal", "method": {"name": "r²SCAN", "program": "dft", "known_error": "In our tests on 21 metals, its reflectance near 633 nm missed the measured one by 4 percentage points in the median, but by 19 to 28 in copper, TiN and AuAl₂, and in an earlier test by 38 in VN."}, "notes": ["The spectrum is that of independent particles, without local fields or spin–orbit coupling. The free electrons' damping isn't calculated, but taken as 0.1 eV. The transitions between bands are smeared by 0.1 eV, and their lifetimes, which would smooth peaks and dips, are left out.", "A reflectance is a flat surface's at normal incidence, and the colour is that of its mirror reflection in daylight. They and ε are means over polarisations. The film is free-standing and has that mean ε, and the sunlight is AM1.5G. The sphere is far smaller than the wavelength, and a value for a range is a mean over photon energy.", "The lowest plasmon is taken as the first energy at which ε₁ rises through zero with an ε₂ under 2, or under 5 if that zero is sharp. The strongest peak of energy loss can lie far higher. Over 8 eV ε₁ often grazes zero, so the plasmon can be many eV wide, and another zero could have counted. Its energy hasn't been tested against measurement."], "structure": {"cell": {"a": 6.317, "b": 10.271, "c": 5.147}, "sites": [["Pd", "4a", 0, 0, 0.25], ["Pd", "8j", 0.1283, 0.3867, 0], ["As", "8j", 0.2432, 0.148, 0]], "relaxed_in": "r²SCAN", "starting_structure": "a calculated one from the Alexandria database"}, "values": {"unscreened_plasma_energy_of_free_electrons_eV": 4.57, "least_unscreened_plasma_energy_over_polarisations_eV": 4.12, "polarisation_of_plasmon_and_onset": "along b", "lowest_plasmon_eV": 16.97, "interband_onset_eV": null, "reflectance_percent": {"450 nm": 56, "550 nm": 60, "633 nm": 60, "650 nm": 60}, "permittivity_at_633_nm": {"ε1": -4.6, "ε2": 22}, "interband_ε2": {"0.5 eV": 67, "0.75 eV": 54, "1 eV": 41, "1.25 eV": 34, "1.5 eV": 27, "2 eV": 22, "3 eV": 13, "5 eV": 6.4}, "plasmonic_quality_−ε1/ε2_at_633_nm": 0.21, "colour_CIELAB": {"L*": 81, "a*": 0, "b*": 3, "C*": 3}, "sunlight_absorbed_by_an_opaque_piece_percent": 37, "daylight_through_a_10_nm_film_percent": 22, "width_of_hyperbolic_range_eV": 0.0, "absorption_of_a_small_sphere_in_water_um2_per_um3": {"400 to 700 nm": 16, "700 to 1350 nm": 4.5}, "mean_interband_ε2_from_800_to_2500_nm": 43}, "ground_state": {"method": "r²SCAN", "program": "dft", "energy_above_hull_meV_per_atom": 17, "magnetic_order": "none"}, "notes_on_the_results": {"notes": ["The free electrons' plasma energy is 4.57 eV (4.4 along a, 5.1 along b and 4.1 along c). The plasmon is given for light polarised along b, where the crystal conducts best. That polarisation's ε₁ first rises through zero at 7.18 eV, but with an ε₂ of 4.0 that is too damped to count as a plasmon. With such a loss a zero counts only if its width is under a fifth of its energy, and this one's width is 4.76 eV. The lowest zero that is sharp, or has little loss, is the plasmon at 16.97 eV.", "For light polarised along b, the ε₂ of the transitions between bands is already over 1 at 0.3 eV, the lowest energy that is looked at, so no onset is given. A clear window, in which it stays under 1 just above the plasmon, is looked for only where the plasmon lies under 5 eV.", "At 633 nm, depending on the polarisation, it reflects 59% along a, 62% along b and 59% along c, a contrast of 3 points.", "The absorption of a small sphere of it in water has no strong, clear peak between 0.5 and 5 eV, but rises to 79 μm² per μm³ by 5 eV. The sphere's plasmon needs ε₁ near −3.5 and a small ε₂.", "From 7.58 eV to 8 eV, the highest that is looked at, ε₁ is negative for one polarisation and positive for another, and that is the widest of several such stretches. But to count as hyperbolic it has to be larger in size than ε₂ in both, and no such range is 0.05 eV wide. Within that stretch it comes nearest at 7.99 eV, where ε is 0.38 + 3.7i along a, −0.44 + 3.9i along b and −0.14 + 3.5i along c."]}, "run_times": {"this_property": ["r²SCAN single point with independent-particle optics (10 atoms, 432 k-points, 165 bands, k·p interpolation between the k-points): 3.3 min on 4 vCPUs (AMD EPYC)."]}}